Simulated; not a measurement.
{"material": "amorphous Si₀.₉Al₀.₁O₁.₉₅ on SiGe₃", "family": "amorphous insulators on silicon, germanium and other cubic channels", "design": {"channel": "SiGe3", "host": "Si", "guest": "Al", "share": 0.1, "nitrogen": 0}, "what": "one periodic stack of amorphous Si₀.₉Al₀.₁O₁.₉₅ and SiGe₃(001), with two interfaces", "formula": "Al4Ge64O102Si64", "method": "A stack is periodic, with two abrupt interfaces on SiGe₃(001), and has no native oxide, interlayer, hydrogen or fixed charge. The insulator has just enough extra anions to take the electrons of the faces' cut bonds. The channel is an unstrained, ordered cell of eight atoms, and not a random alloy. The insulator was melted and quenched between the faces by the learned potential PET-MAD, with every mass set to 25 u, under restraints that keep the channel whole, its back bonds free of anions, the anions apart and the film unpolarised. Then r²SCAN relaxed it for up to about eight steps at one k-point, with the channel's inner planes held, and lined up the two sides by the potentials at their atoms. The insulator's edges are medians over 6 cells of the glass alone, which PET-MAD quenched and r²SCAN relaxed. They are from PBE0 with 1/ε∞ of exact exchange, in one snapshot of PET-MAD's zero-point and 300 K vibrations. The channel's edges are HSE06's at r²SCAN's lattice, with the valence edge raised as spin–orbit coupling raises r²SCAN's. The code is our DFT code, but for the channel's lattice and spin–orbit shift and the glass's ε∞, which are VASP's.", "check_against_measurements": {"summary": "This method failed its check, against internal photoemission from one group on 12 channels and photoemission from seven groups on silicon. Between channels, a change in the insulator's conduction edge over the channel's valence edge was 0.68 eV off (root mean square), where 0.5 was allowed and predicting no change gives 0.70. A change of insulator was 0.69 eV off for electrons, against 0.64, and 0.87 for holes, against 0.92. Without silica, both were about twice as far off as predicting no change. Against internal photoemission, the conduction edges of insulators other than silica lay 0.5 eV too low on silicon, on average, and 0.5 eV too high on germanium. Barriers for holes were 0.7 eV too high on average, and Al₂O₃'s and HfO₂'s on silicon 0.9 to 2.3 eV too high. Nine of the alloy channels weren't compared, SiGe among them. The channel's gap, which the barrier for electrons subtracts, is unchecked, as are the density, the permittivity and the bonds.", "properties": {}}, "caveats": ["The potential feels no long-range field, and it sets where the ions near the interface end up, and so the interface's dipole. Melting eight pairs again in r²SCAN moved their mean barriers by up to 0.7 eV, and the standard errors leave that out.", "A stack has a gap if r²SCAN gives it over 0.3 eV at its one k-point. The others are averaged in, and the mean is unsound if they are the majority.", "By our own rule, a cell is partly crystallised if its cations' strongest Bragg peak is over half a perfect crystal's. Glassy ones have 0.15 to 0.4 of it, and some lie between.", "The hybrid's gaps of these glasses can miss those of real films by about 2 eV either way. Silica's is 9.9 eV against a measured 8.9 (Afanas'ev and Stesmans, 2000)."], "this_stack": {"electron_barrier_ev": 4.734, "hole_barrier_ev": 3.767, "r2scan_gap_at_one_k_point_ev": 0.39}, "mean_of_all_stacks": {"electron_barrier_ev": 4.417, "hole_barrier_ev": 4.084, "percent_with_a_gap": 60.0}, "partly_crystallised": false, "strongest_bragg_peak_of_the_cations": 0.229, "mean_atom_of_the_channel_faces": {"bonds_to_insulator_anions": 1.938, "bonds_to_insulator_cations": 0.0, "bonds_along_the_face": 0.0, "share_with_under_four_bonds": 0.062}, "largest_force_left_ev_angstrom": 0.132, "quench_ps": 13.8, "structure_from_learned_potential": {"lattice_angstrom": [[11.229, 0.0, 0.0], [0.0, 11.229, 0.0], [0.0, 0.0, 31.44]], "sites_fractional": [["Ge", 0.0321, 0.0172, 0.4404], ["Ge", 0.234, 0.2494, 0.4548], ["Ge", 0.0342, 0.5105, 0.4315], ["Ge", 0.2342, 0.7378, 0.4323], ["Ge", 0.5162, 0.031, 0.4379], ["Ge", 0.7419, 0.2376, 0.4446], ["Ge", 0.5023, 0.5172, 0.4495], ["Ge", 0.7251, 0.72, 0.456], ["Ge", 0.3651, 0.1405, 0.3998], ["Ge", 0.3801, 0.6216, 0.3964], ["Ge", 0.8753, 0.1219, 0.4005], ["Ge", 0.8661, 0.6204, 0.4025], ["Si", 0.1495, 0.3713, 0.3944], ["Si", 0.1253, 0.8785, 0.3932], ["Si", 0.6309, 0.3848, 0.4041], ["Si", 0.6309, 0.873, 0.4053], ["Si", 0.2541, 0.0042, 0.3555], ["Si", 0.2568, 0.5009, 0.3533], ["Si", 0.7507, 0.9944, 0.3586], ["Si", 0.7475, 0.4996, 0.3572], ["Ge", 0.0039, 0.252, 0.3576], ["Ge", 0.9922, 0.7499, 0.3568], ["Ge", 0.504, 0.259, 0.3585], ["Ge", 0.5081, 0.7553, 0.3579], ["Ge", 0.1264, 0.1236, 0.3125], ["Ge", 0.3736, 0.3764, 0.3125], ["Ge", 0.1264, 0.6236, 0.3125], ["Ge", 0.3736, 0.8764, 0.3125], ["Ge", 0.6264, 0.1236, 0.3125], ["Ge", 0.8736, 0.3764, 0.3125], ["Ge", 0.6264, 0.6236, 0.3125], ["Ge", 0.8736, 0.8764, 0.3125], ["Ge", 0.0014, 0.9986, 0.2669], ["Ge", 0.2486, 0.2514, 0.2669], ["Ge", 0.0014, 0.4986, 0.2669], ["Ge", 0.2486, 0.7514, 0.2669], ["Ge", 0.5014, 0.9986, 0.2669], ["Ge", 0.7486, 0.2514, 0.2669], ["Ge", 0.5014, 0.4986, 0.2669], ["Ge", 0.7486, 0.7514, 0.2669], ["Ge", 0.3736, 0.1236, 0.2222], ["Ge", 0.3736, 0.6236, 0.2222], ["Ge", 0.8736, 0.1236, 0.2222], ["Ge", 0.8736, 0.6236, 0.2222], ["Si", 0.1264, 0.3764, 0.2222], ["Si", 0.1264, 0.8764, 0.2222], ["Si", 0.6264, 0.3764, 0.2222], ["Si", 0.6264, 0.8764, 0.2222], ["Si", 0.2486, 0.9986, 0.1786], ["Si", 0.2486, 0.4986, 0.1786], ["Si", 0.7486, 0.9986, 0.1786], ["Si", 0.7486, 0.4986, 0.1786], ["Ge", 0.0014, 0.2514, 0.1786], ["Ge", 0.0014, 0.7514, 0.1786], ["Ge", 0.5014, 0.2514, 0.1786], ["Ge", 0.5014, 0.7514, 0.1786], ["Ge", 0.1264, 0.1236, 0.1339], ["Ge", 0.3736, 0.3764, 0.1339], ["Ge", 0.1264, 0.6236, 0.1339], ["Ge", 0.3736, 0.8764, 0.1339], ["Ge", 0.6264, 0.1236, 0.1339], ["Ge", 0.8736, 0.3764, 0.1339], ["Ge", 0.6264, 0.6236, 0.1339], ["Ge", 0.8736, 0.8764, 0.1339], ["Ge", 0.0062, 0.9982, 0.0846], ["Ge", 0.246, 0.2498, 0.0856], ["Ge", 0.0038, 0.4996, 0.0865], ["Ge", 0.2445, 0.7531, 0.0852], ["Ge", 0.504, 0.9948, 0.0886], ["Ge", 0.7466, 0.2531, 0.0879], ["Ge", 0.5055, 0.4981, 0.0868], ["Ge", 0.749, 0.7469, 0.0881], ["Ge", 0.3742, 0.1114, 0.044], ["Ge", 0.3731, 0.6206, 0.0436], ["Ge", 0.8664, 0.124, 0.044], ["Ge", 0.8709, 0.6198, 0.0422], ["Si", 0.1263, 0.3811, 0.0387], ["Si", 0.1298, 0.8767, 0.0341], ["Si", 0.6339, 0.3787, 0.0402], ["Si", 0.6248, 0.8681, 0.0438], ["Si", 0.3009, 0.9638, 0.9946], ["Si", 0.2787, 0.4829, 0.9975], ["Si", 0.7478, 0.9895, 0.0024], ["Si", 0.7825, 0.4738, 0.9949], ["Ge", 0.9797, 0.2627, 0.9992], ["Ge", 0.9535, 0.78, 0.9965], ["Ge", 0.48, 0.2632, 0.003], ["Ge", 0.496, 0.7446, 0.9969], ["O", 0.4858, 0.2342, 0.9482], ["O", 0.0863, 0.454, 0.7128], ["O", 0.4407, 0.4672, 0.6375], ["O", 0.6069, 0.9019, 0.6184], ["O", 0.1605, 0.8099, 0.6543], ["O", 0.8071, 0.3073, 0.5959], ["Si", 0.9723, 0.0132, 0.6044], ["Si", 0.427, 0.3466, 0.6102], ["Si", 0.7278, 0.4424, 0.6756], ["O", 0.0437, 0.7769, 0.8758], ["O", 0.0045, 0.82, 0.7802], ["O", 0.4681, 0.0675, 0.6744], ["O", 0.8378, 0.9658, 0.5947], ["Si", 0.5906, 0.8018, 0.6562], ["O", 0.8859, 0.6006, 0.872], ["O", 0.0743, 0.5663, 0.9152], ["O", 0.3488, 0.373, 0.5663], ["Si", 0.2089, 0.6165, 0.9149], ["O", 0.0402, 0.1858, 0.9545], ["Al", 0.6647, 0.4618, 0.7723], ["O", 0.0735, 0.0409, 0.7944], ["O", 0.6608, 0.627, 0.877], ["Si", 0.9722, 0.0699, 0.8298], ["O", 0.5595, 0.313, 0.5932], ["O", 0.3974, 0.8632, 0.9811], ["Si", 0.5878, 0.1901, 0.7739], ["O", 0.1311, 0.9411, 0.7231], ["O", 0.4641, 0.2924, 0.8668], ["Si", 0.7254, 0.6409, 0.6103], ["O", 0.2125, 0.3326, 0.7625], ["O", 0.988, 0.3505, 0.55], ["O", 0.4717, 0.2625, 0.7569], ["O", 0.45, 0.7313, 0.7663], ["O", 0.8491, 0.8974, 0.9868], ["O", 0.8586, 0.1584, 0.7322], ["O", 0.6235, 0.086, 0.7369], ["Si", 0.515, 0.9952, 0.7158], ["O", 0.9564, 0.3463, 0.7668], ["Si", 0.1531, 0.6737, 0.6396], ["O", 0.4411, 0.0471, 0.8863], ["O", 0.849, 0.6522, 0.5839], ["O", 0.5753, 0.8716, 0.7006], ["Si", 0.5318, 0.6813, 0.5363], ["O", 0.9745, 0.4037, 0.4644], ["Si", 0.305, 0.0516, 0.9012], ["O", 0.6974, 0.513, 0.6306], ["Si", 0.3497, 0.4783, 0.5319], ["O", 0.7166, 0.7311, 0.65], ["O", 0.3215, 0.186, 0.809], ["O", 0.261, 0.1836, 0.8884], ["O", 0.0635, 0.9395, 0.5733], ["Si", 0.9531, 0.295, 0.5951], ["O", 0.4971, 0.8975, 0.8273], ["O", 0.0354, 0.112, 0.8733], ["O", 0.8067, 0.7418, 0.5031], ["O", 0.9993, 0.6102, 0.5245], ["O", 0.7911, 0.2685, 0.4945], ["Si", 0.6807, 0.262, 0.6153], ["O", 0.8012, 0.9144, 0.7582], ["O", 0.4233, 0.5532, 0.7146], ["Si", 0.38, 0.8948, 0.5058], ["Si", 0.088, 0.4078, 0.7618], ["O", 0.5748, 0.1197, 0.8176], ["O", 0.2672, 0.9604, 0.528], ["Si", 0.3231, 0.2392, 0.7609], ["O", 0.9288, 0.7227, 0.9453], ["O", 0.662, 0.0019, 0.881], ["Si", 0.117, 0.9117, 0.7739], ["O", 0.0246, 0.3653, 0.6331], ["O", 0.1253, 0.1408, 0.4347], ["Si", 0.7114, 0.0939, 0.9163], ["Si", 0.8577, 0.244, 0.7722], ["O", 0.6347, 0.6759, 0.5706], ["Si", 0.5468, 0.3034, 0.9088], ["Si", 0.3272, 0.2638, 0.8531], ["Si", 0.2282, 0.5154, 0.8262], ["O", 0.3649, 0.3705, 0.9976], ["O", 0.4856, 0.7025, 0.6499], ["O", 0.6291, 0.1307, 0.4516], ["Al", 0.7804, 0.0289, 0.7237], ["O", 0.3062, 0.5586, 0.7869], ["O", 0.2418, 0.0335, 0.6542], ["Si", 0.0063, 0.466, 0.6704], ["O", 0.0431, 0.9708, 0.4932], ["Si", 0.9773, 0.6667, 0.9018], ["Si", 0.432, 0.5917, 0.765], ["Si", 0.5427, 0.0107, 0.8516], ["Si", 0.6223, 0.5764, 0.9233], ["O", 0.6691, 0.1218, 0.6069], ["Si", 0.8702, 0.854, 0.7973], ["O", 0.6698, 0.4878, 0.7181], ["O", 0.736, 0.5484, 0.9543], ["O", 0.1512, 0.7738, 0.5171], ["O", 0.7918, 0.7463, 0.8167], ["O", 0.2597, 0.3877, 0.8471], ["Si", 0.3389, 0.1317, 0.6696], ["O", 0.8818, 0.1771, 0.8163], ["O", 0.3394, 0.8172, 0.4641], ["O", 0.2796, 0.5372, 0.9494], ["O", 0.3586, 0.2393, 0.6352], ["O", 0.2295, 0.9433, 0.8791], ["O", 0.8531, 0.084, 0.9199], ["Si", 0.1291, 0.9129, 0.5294], ["O", 0.465, 0.8073, 0.5337], ["O", 0.4375, 0.5817, 0.548], ["Al", 0.3939, 0.8612, 0.7875], ["O", 0.0984, 0.4989, 0.8022], ["O", 0.5815, 0.6436, 0.484], ["O", 0.672, 0.2295, 0.9033], ["O", 0.6841, 0.3064, 0.6647], ["O", 0.7639, 0.516, 0.8087], ["O", 0.8755, 0.3722, 0.9785], ["O", 0.41, 0.439, 0.4855], ["O", 0.0364, 0.5991, 0.6532], ["O", 0.1299, 0.6294, 0.4496], ["O", 0.7964, 0.5106, 0.5158], ["O", 0.2386, 0.8617, 0.7921], ["O", 0.2083, 0.7576, 0.9301], ["Si", 0.7707, 0.6224, 0.8422], ["O", 0.1534, 0.6682, 0.5882], ["O", 0.5385, 0.6741, 0.9477], ["Si", 0.4085, 0.5846, 0.6658], ["O", 0.9855, 0.154, 0.5956], ["O", 0.8689, 0.4554, 0.6821], ["Si", 0.859, 0.6291, 0.5331], ["O", 0.2709, 0.6078, 0.6551], ["O", 0.014, 0.9862, 0.6523], ["O", 0.2944, 0.1774, 0.7156], ["O", 0.4168, 0.9785, 0.7505], ["O", 0.4671, 0.9988, 0.4895], ["O", 0.7624, 0.0022, 0.6711], ["Si", 0.1335, 0.8604, 0.9035], ["Al", 0.8877, 0.3829, 0.5101], ["O", 0.2499, 0.6083, 0.8656], ["O", 0.7045, 0.2895, 0.7746], ["O", 0.5273, 0.5075, 0.7878], ["O", 0.0526, 0.952, 0.9324], ["Si", 0.1391, 0.9429, 0.6727], ["O", 0.279, 0.0395, 0.9519], ["O", 0.5622, 0.445, 0.9173], ["Si", 0.1318, 0.6438, 0.5392], ["Si", 0.7188, 0.9957, 0.6234], ["Si", 0.9958, 0.0842, 0.9216], ["O", 0.6699, 0.0528, 0.9646], ["O", 0.2216, 0.5389, 0.5229], ["O", 0.8909, 0.9524, 0.8351]]}, "structure_after_r2scan": {"lattice_angstrom": [[11.229, 0.0, 0.0], [0.0, 11.229, 0.0], [0.0, 0.0, 31.44]], "sites_fractional": [["Ge", 0.0297, 0.0171, 0.4452], ["Ge", 0.226, 0.249, 0.464], ["Ge", 0.0329, 0.5041, 0.4357], ["Ge", 0.2293, 0.7328, 0.4364], ["Ge", 0.5094, 0.0355, 0.4411], ["Ge", 0.7334, 0.2321, 0.4493], ["Ge", 0.4965, 0.5158, 0.4524], ["Ge", 0.722, 0.7166, 0.4599], ["Ge", 0.3593, 0.1477, 0.4002], ["Ge", 0.3754, 0.62, 0.3985], ["Ge", 0.8723, 0.121, 0.404], ["Ge", 0.8666, 0.6184, 0.4036], ["Si", 0.1504, 0.364, 0.3962], ["Si", 0.1251, 0.8799, 0.3974], ["Si", 0.6279, 0.3824, 0.4072], ["Si", 0.6255, 0.8744, 0.4067], ["Si", 0.2526, 0.0044, 0.3572], ["Si", 0.253, 0.4974, 0.3548], ["Si", 0.7501, 0.9944, 0.3599], ["Si", 0.7453, 0.4977, 0.3588], ["Ge", 0.002, 0.2497, 0.3589], ["Ge", 0.9939, 0.7513, 0.3585], ["Ge", 0.5029, 0.2587, 0.3592], ["Ge", 0.5052, 0.7531, 0.359], ["Ge", 0.1264, 0.1236, 0.3125], ["Ge", 0.3736, 0.3764, 0.3125], ["Ge", 0.1264, 0.6236, 0.3125], ["Ge", 0.3736, 0.8764, 0.3125], ["Ge", 0.6264, 0.1236, 0.3125], ["Ge", 0.8736, 0.3764, 0.3125], ["Ge", 0.6264, 0.6236, 0.3125], ["Ge", 0.8736, 0.8764, 0.3125], ["Ge", 0.0014, 0.9986, 0.2669], ["Ge", 0.2486, 0.2514, 0.2669], ["Ge", 0.0014, 0.4986, 0.2669], ["Ge", 0.2486, 0.7514, 0.2669], ["Ge", 0.5014, 0.9986, 0.2669], ["Ge", 0.7486, 0.2514, 0.2669], ["Ge", 0.5014, 0.4986, 0.2669], ["Ge", 0.7486, 0.7514, 0.2669], ["Ge", 0.3736, 0.1236, 0.2222], ["Ge", 0.3736, 0.6236, 0.2222], ["Ge", 0.8736, 0.1236, 0.2222], ["Ge", 0.8736, 0.6236, 0.2222], ["Si", 0.1264, 0.3764, 0.2222], ["Si", 0.1264, 0.8764, 0.2222], ["Si", 0.6264, 0.3764, 0.2222], ["Si", 0.6264, 0.8764, 0.2222], ["Si", 0.2486, 0.9986, 0.1786], ["Si", 0.2486, 0.4986, 0.1786], ["Si", 0.7486, 0.9986, 0.1786], ["Si", 0.7486, 0.4986, 0.1786], ["Ge", 0.0014, 0.2514, 0.1786], ["Ge", 0.0014, 0.7514, 0.1786], ["Ge", 0.5014, 0.2514, 0.1786], ["Ge", 0.5014, 0.7514, 0.1786], ["Ge", 0.1264, 0.1236, 0.1339], ["Ge", 0.3736, 0.3764, 0.1339], ["Ge", 0.1264, 0.6236, 0.1339], ["Ge", 0.3736, 0.8764, 0.1339], ["Ge", 0.6264, 0.1236, 0.1339], ["Ge", 0.8736, 0.3764, 0.1339], ["Ge", 0.6264, 0.6236, 0.1339], ["Ge", 0.8736, 0.8764, 0.1339], ["Ge", 0.0026, 0.0004, 0.0859], ["Ge", 0.2446, 0.2513, 0.087], ["Ge", 0.0022, 0.5006, 0.0878], ["Ge", 0.2409, 0.757, 0.087], ["Ge", 0.5019, 0.9959, 0.09], ["Ge", 0.7447, 0.2559, 0.0898], ["Ge", 0.502, 0.5003, 0.0883], ["Ge", 0.7484, 0.7477, 0.0892], ["Ge", 0.3722, 0.114, 0.046], ["Ge", 0.3683, 0.6249, 0.0465], ["Ge", 0.8631, 0.1275, 0.0462], ["Ge", 0.8702, 0.6208, 0.0438], ["Si", 0.1229, 0.3805, 0.0407], ["Si", 0.1259, 0.8797, 0.036], ["Si", 0.6308, 0.3802, 0.0428], ["Si", 0.6218, 0.8686, 0.0461], ["Si", 0.295, 0.9668, 0.9987], ["Si", 0.2749, 0.4841, 0.0021], ["Si", 0.7439, 0.992, 0.0066], ["Si", 0.777, 0.4757, 0.999], ["Ge", 0.9762, 0.2644, 0.0019], ["Ge", 0.951, 0.7814, 0.9989], ["Ge", 0.4788, 0.2651, 0.0065], ["Ge", 0.4918, 0.7472, 0.0009], ["O", 0.4736, 0.2379, 0.9518], ["O", 0.0733, 0.4518, 0.7172], ["O", 0.4276, 0.4659, 0.643], ["O", 0.5931, 0.9009, 0.6222], ["O", 0.1497, 0.8075, 0.6568], ["O", 0.7958, 0.3081, 0.6008], ["Si", 0.9595, 0.0095, 0.609], ["Si", 0.4157, 0.3477, 0.6143], ["Si", 0.7161, 0.4399, 0.6804], ["O", 0.0365, 0.778, 0.8807], ["O", 0.9953, 0.8151, 0.7845], ["O", 0.4549, 0.0676, 0.679], ["O", 0.8256, 0.9612, 0.599], ["Si", 0.5774, 0.8, 0.6595], ["O", 0.8782, 0.6006, 0.876], ["O", 0.0601, 0.5742, 0.9248], ["O", 0.3414, 0.379, 0.5704], ["Si", 0.1964, 0.6183, 0.9203], ["O", 0.0332, 0.1867, 0.9571], ["Al", 0.6526, 0.4585, 0.7771], ["O", 0.0628, 0.0359, 0.7975], ["O", 0.6544, 0.6284, 0.8818], ["Si", 0.9612, 0.0653, 0.8324], ["O", 0.5486, 0.3133, 0.5985], ["O", 0.3923, 0.8661, 0.9872], ["Si", 0.577, 0.1872, 0.7775], ["O", 0.1233, 0.934, 0.7265], ["O", 0.4538, 0.294, 0.8706], ["Si", 0.7135, 0.6372, 0.6144], ["O", 0.2015, 0.3318, 0.7675], ["O", 0.9802, 0.3446, 0.5551], ["O", 0.4608, 0.2604, 0.7614], ["O", 0.443, 0.7296, 0.7727], ["O", 0.8519, 0.9042, 0.9948], ["O", 0.8472, 0.1559, 0.736], ["O", 0.6123, 0.0824, 0.7412], ["Si", 0.5028, 0.9931, 0.7195], ["O", 0.9458, 0.3426, 0.7724], ["Si", 0.1424, 0.6701, 0.6433], ["O", 0.4348, 0.0506, 0.8916], ["O", 0.8378, 0.6447, 0.5885], ["O", 0.5616, 0.8691, 0.7043], ["Si", 0.5255, 0.6836, 0.539], ["O", 0.9752, 0.4013, 0.4701], ["Si", 0.2977, 0.0542, 0.9051], ["O", 0.6841, 0.5114, 0.6361], ["Si", 0.3419, 0.4819, 0.5349], ["O", 0.7037, 0.7296, 0.6537], ["O", 0.3106, 0.1858, 0.8131], ["O", 0.2522, 0.1859, 0.8929], ["O", 0.0541, 0.9384, 0.5787], ["Si", 0.9412, 0.2921, 0.5999], ["O", 0.4823, 0.8972, 0.8332], ["O", 0.0248, 0.1094, 0.8758], ["O", 0.7998, 0.7345, 0.5081], ["O", 0.9889, 0.5973, 0.5304], ["O", 0.7902, 0.2609, 0.4985], ["Si", 0.6699, 0.2612, 0.6198], ["O", 0.792, 0.9145, 0.7623], ["O", 0.4134, 0.5526, 0.7199], ["Si", 0.371, 0.8874, 0.5097], ["Si", 0.0761, 0.4059, 0.7659], ["O", 0.5657, 0.1194, 0.8219], ["O", 0.2584, 0.9468, 0.5344], ["Si", 0.3121, 0.2385, 0.7646], ["O", 0.908, 0.7314, 0.9479], ["O", 0.6523, 0.0012, 0.8854], ["Si", 0.1076, 0.9067, 0.777], ["O", 0.0113, 0.3628, 0.6383], ["O", 0.1276, 0.1383, 0.4423], ["Si", 0.7031, 0.0935, 0.9201], ["Si", 0.846, 0.241, 0.7759], ["O", 0.6232, 0.6699, 0.5749], ["Si", 0.5373, 0.3045, 0.9121], ["Si", 0.3167, 0.2651, 0.8567], ["Si", 0.2154, 0.5151, 0.8303], ["O", 0.3682, 0.3783, 0.0052], ["O", 0.4718, 0.7009, 0.6546], ["O", 0.6184, 0.1303, 0.4613], ["Al", 0.7688, 0.0268, 0.7269], ["O", 0.2963, 0.5606, 0.7926], ["O", 0.2288, 0.0326, 0.6585], ["Si", 0.9935, 0.4652, 0.6746], ["O", 0.0348, 0.9745, 0.4988], ["Si", 0.965, 0.6711, 0.9062], ["Si", 0.4225, 0.5905, 0.77], ["Si", 0.5328, 0.0111, 0.8557], ["Si", 0.6145, 0.5766, 0.9273], ["O", 0.6584, 0.1211, 0.6115], ["Si", 0.861, 0.8508, 0.8005], ["O", 0.6583, 0.4839, 0.7233], ["O", 0.7271, 0.5505, 0.9592], ["O", 0.1274, 0.7698, 0.522], ["O", 0.7826, 0.7432, 0.8202], ["O", 0.2485, 0.3887, 0.8521], ["Si", 0.326, 0.1316, 0.6731], ["O", 0.8689, 0.1714, 0.8198], ["O", 0.331, 0.7882, 0.4748], ["O", 0.2698, 0.5379, 0.9542], ["O", 0.3462, 0.2404, 0.6394], ["O", 0.223, 0.9448, 0.8838], ["O", 0.8448, 0.0844, 0.9249], ["Si", 0.1172, 0.9091, 0.5344], ["O", 0.4721, 0.8162, 0.5372], ["O", 0.4227, 0.592, 0.5502], ["Al", 0.3838, 0.8601, 0.7919], ["O", 0.0865, 0.4974, 0.8064], ["O", 0.5767, 0.6425, 0.4874], ["O", 0.6624, 0.2296, 0.9084], ["O", 0.6738, 0.3032, 0.6696], ["O", 0.7514, 0.5104, 0.8143], ["O", 0.8703, 0.3745, 0.9834], ["O", 0.4053, 0.4399, 0.4896], ["O", 0.0242, 0.5985, 0.6577], ["O", 0.123, 0.626, 0.4535], ["O", 0.7868, 0.5016, 0.5204], ["O", 0.2284, 0.8594, 0.7971], ["O", 0.2002, 0.7599, 0.9355], ["Si", 0.7622, 0.6203, 0.846], ["O", 0.1482, 0.6583, 0.5923], ["O", 0.5299, 0.6731, 0.9524], ["Si", 0.3958, 0.5833, 0.6709], ["O", 0.9709, 0.1511, 0.6025], ["O", 0.8568, 0.455, 0.6878], ["Si", 0.8491, 0.62, 0.5376], ["O", 0.2568, 0.6058, 0.6626], ["O", 0.9995, 0.9817, 0.6574], ["O", 0.2824, 0.1767, 0.7196], ["O", 0.4072, 0.9776, 0.7554], ["O", 0.4384, 0.9984, 0.4887], ["O", 0.748, 0.9985, 0.6749], ["Si", 0.1268, 0.862, 0.9078], ["Al", 0.8831, 0.3775, 0.5142], ["O", 0.2313, 0.6062, 0.8708], ["O", 0.6935, 0.2863, 0.7793], ["O", 0.5156, 0.5043, 0.7934], ["O", 0.0461, 0.9541, 0.9369], ["Si", 0.1272, 0.9394, 0.6758], ["O", 0.2738, 0.0425, 0.9561], ["O", 0.5548, 0.4453, 0.9221], ["Si", 0.1205, 0.6382, 0.5432], ["Si", 0.7061, 0.9934, 0.6269], ["Si", 0.9876, 0.0846, 0.9243], ["O", 0.6636, 0.0526, 0.9689], ["O", 0.2114, 0.536, 0.5258], ["O", 0.8819, 0.947, 0.8394]]}, "definitions": "The barrier for holes is the channel's valence edge less the insulator's, and that for electrons is the insulator's conduction edge less the channel's. By our own rule, the glass's valence edge passes over one filled level for every 20 anions, which in oxides usually puts it 0.2 to 0.7 eV under the highest, and with nitrogen can put it further. Its conduction edge passes over up to as many empty levels that are spread over fewer than ten atoms.", "run_times": ["r²SCAN and HSE06 on the channel's crystal in our DFT code (8 atoms): 227 s on 16 vCPUs (AMD EPYC).", "melt, quench and vibrations of the glass with PET-MAD, 6 runs (118 atoms): 2,426 to 2,746 s each on 4 vCPUs (AMD EPYC).", "r²SCAN relaxation of the glass in our DFT code, 6 runs (118 atoms): 82 to 181 s each on 16 vCPUs (AMD EPYC, Intel Xeon).", "levels of the glass in our DFT code, once with HSE06 and twice with dielectric-dependent PBE0, 6 runs (118 atoms): 219 to 574 s each on 16 vCPUs (AMD EPYC, Intel Xeon).", "melt and quench of the insulator on the channel with PET-MAD, 10 runs (234 atoms): 566 to 1,296 s each on 16 vCPUs (AMD EPYC, Intel Xeon).", "r²SCAN relaxation of the stack in our DFT code, 10 runs (234 atoms): 288 to 669 s each on 16 vCPUs (AMD EPYC, Intel Xeon)."]}